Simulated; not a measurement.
{"formula": "ScHfCoSi2", "space_group": "C2/m", "property": "Bader charges", "method": {"name": "r²SCAN, with Bader's analysis of the density", "program": "our DFT code", "known_error": "In our tests on over 100 crystals, our DFT code's and VASP's mean charges of an element differed by 0.01 e in the median, and by about 0.3 e at most, in perchlorates, where our DFT code's match a calculation with all the electrons."}, "notes": ["Sites are numbered by element in the order of the structure's list, and are given only where an element's atoms differ by 0.05 e or more.", "A Bader charge is not an oxidation state: in a salt it's usually smaller, and in an alloy it also counts how the atoms share the space.", "Our own script averages the atoms' charges, and gives any maximum of the density on a bond between two like atoms of a non-metal or metalloid to those atoms.", "Electrons between the atoms, as in an electride, count as an atom's unless the density has a maximum there.", "The values leave out spin–orbit coupling.", "The remaining notes are on the crystal's structure and ground state.", "r²SCAN puts the magnetic metals Cr, Fe and Co too low in energy beside many of their compounds, so one that has been made can seem unstable, most of all where that element is among its competing phases.", "r²SCAN can give a metal moments that are too large, or that the real one lacks, and can choose the wrong order."], "caution": "The crystal's structure or ground state is in some doubt; see the notes after the results.", "values": {"mean_charges_e": {"Sc": 1.55, "Hf": 1.34, "Co": -0.83, "Si": -1.03}, "charges_of_unlike_sites_e": {"Si1": -0.59, "Si2": -1.46}, "mean_basin_volumes_Å3": {"Sc": 10.3, "Hf": 15.7, "Co": 14.7, "Si": 18.6}}, "structure": {"cell": {"a": 9.734, "b": 3.902, "c": 9.353, "beta": 118.64}, "sites": [["Sc", "4i", 0.0022, 0, 0.1739], ["Hf", "4i", 0.1852, 0, 0.5993], ["Co", "4i", 0.2757, 0, 0.1285], ["Si", "4i", 0.3533, 0, 0.9304], ["Si", "4i", 0.4869, 0, 0.6246]], "relaxed_in": "r²SCAN", "starting_structure": "a guess, made by putting other elements into a known structure and scaling its cell"}, "ground_state": {"method": "r²SCAN", "program": "our DFT code", "energy_above_hull_meV_per_atom": 3, "magnetic_order": "ferromagnetic", "kind_of_order_is_decided_in_this_method": false}, "notes_on_the_results": {"notes": ["The remaining notes are on the crystal's structure and ground state.", "The magnetic order is undecided, since the lowest states are too close to rank with confidence."]}, "run_times": {"this_property": ["Our DFT code, r²SCAN single point with Bader charges (10 atoms, 960 k-points, spin-polarised): 68 s on 16 vCPUs (AMD EPYC)."]}}